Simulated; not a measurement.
{"formula": "Ba3V2O8", "space_group": "R-3m", "property": "relaxed structure and ground state", "method": {"name": "vdW-DF-cx", "program": "VASP 6.6.1", "in_general": "The crystal is relaxed with density functional theory in VASP, a plane-wave PAW code, using vdW-DF-cx, a nonlocal van der Waals functional, with spin. DFT starts from a learned potential's guess (PET-MAD or PET-OMat) where that lies near the starting structure, and from the starting structure too where the guess goes far. A few collinear magnetic orders are tried wherever a moment survives, and the relaxation keeps the starting symmetry unless such an order lowers it. All this is at 0 K, for perfectly ordered crystals, without zero-point energy, spin–orbit coupling or a Hubbard U. VASP gives the energies, forces and stresses, and our own optimiser moves the atoms and the cell, with the stress corrected for the finite cutoff."}, "values": {"volume_Å3_per_atom": 15.56, "density_g_per_cm3": 5.27, "formation_energy_eV_per_atom": -3.026, "band_gap_eV": 3.75, "least_direct_gap_eV": 3.92, "magnetic_order": "none"}, "structure": {"cell": {"a": 5.74, "c": 21.262}, "sites": [["Ba", "3a", 0, 0, 0], ["Ba", "6c", 0, 0, 0.2051], ["V", "6c", 0, 0, 0.4073], ["O", "6c", 0, 0, 0.3271], ["O", "18h", 0.1627, 0.8373, 0.5653]], "relaxed_in": "vdW-DF-cx", "starting_structure": "a measured one from the Crystallography Open Database", "before_relaxation": {"space_group": "R-3m", "cell": {"a": 5.773, "c": 21.339}, "sites": [["Ba", "3a", 0, 0, 0], ["Ba", "6c", 0, 0, 0.2051], ["V", "6c", 0, 0, 0.4073], ["O", "6c", 0, 0, 0.3282], ["O", "18h", 0.1616, 0.8384, 0.5655]]}}, "measured": ["Measured at an unlisted temperature: a = 5.773 Å and c = 21.339 Å (Solid State Sciences 10, 370, 2008; COD 9017819). The relaxed volume is 1.5% smaller. In the measured cell, the relaxed fractional coordinates put every atom within 0.03 Å of its measured place."], "notes_on_the_results": {"notes": ["Relaxed Ba₃V₂O₈: space group R-3m, 13 atoms in the primitive cell, 15.56 Å³ per atom, 5.27 g/cm³", "Neighbours: Ba1 has 12 O (6 at 2.74 and 6 at 3.32 Å). Ba2 has 10 O (1 at 2.59, 3 at 2.78 and 6 at 2.93 Å). V has 4 O (1 at 1.70 and 3 at 1.72 Å) [VO₄ tetrahedron]. O1 has 1 V at 1.70 Å and 4 Ba (1 at 2.59 and 3 at 3.32 Å). O2 has 1 V at 1.72 Å and 4 Ba (1 at 2.74, 1 at 2.78 and 2 at 2.93 Å). The shortest Ba–V distance is 3.51 Å, Ba–Ba 3.70 Å and V–V 3.94 Å.", "Formation energy: −3.026 eV per atom, from bcc Ba (space group Im-3m), bcc V (space group Im-3m) and O₂ molecules.", "Magnetism: no moments survive from a start with parallel spins.", "Band gap (vdW-DF-cx): 3.75 eV, indirect, from the zone-boundary point k = (0, 0, 1.5) to the zone-boundary point k = (0.5, 0, 0.5). The least direct gap is 3.92 eV, at the zone-boundary point k = (0.5, 0, 0.5). Here k is in the reciprocal axes of the conventional cell."]}, "run_times": {"this_calculation": ["VASP, vdW-DF-cx single point, 2 runs (13 atoms): 47 s (25 k-points, spin-polarised, light settings) and 2.1 min (108 k-points) on 16 vCPUs.", "The learned potential PET-OMat, finite-difference Hessian to precondition DFT's relaxation (13 atoms): 8 s on 4 vCPUs (Intel Xeon).", "VASP, vdW-DF-cx relaxation (13 atoms, 25 k-points, 4 steps): 2.4 min on 16 vCPUs (AMD EPYC).", "VASP, vdW-DF-cx single point with band energies (13 atoms, 4×4×4 k-mesh, bands at 95 k-points): 4.4 min on 16 vCPUs (AMD EPYC).", "Together these used 2.6 vCPU-hours."]}}